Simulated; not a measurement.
{"property": "binding of a point defect to a dislocation", "host": "AlP", "host_structure": "zinc-blende", "dislocation": "30° Shockley partial", "burgers_vector": "1/6⟨112⟩, 2.24 Å long", "line": "⟨110⟩", "glide_plane": "{111}", "core": "Al core", "form": "glide set, with its core atoms paired along the line", "defect": "Ni in place of Al", "series": ["Substitutes for Al, and its vacancy, at the 30° Shockley partial (Al core) in AlP, by defect", "Ni in place of Al at the dislocations of AlP, by dislocation"], "definition": "The defect's energy in the perfect crystal less that at its best place found at the core, each over the same cell without it, so that a positive value means attraction. The defect is defined by the atoms added and removed, and may take any shape. The main value has the Fermi level 55% of the way up each method's own gap, which is about as near to the middle as the clean cores stay neutral in HSE06, and on each side the charge that HSE06 makes stable there, among those found. The cores' own bands keep their filling.", "cell": "A periodic cell of 576 atoms, 15.5 Å long along the line, has two straight dislocations of opposite sign, joined by a ribbon of intrinsic stacking fault. Each lies 19 Å from the nearest other, and the cell was strained to cancel its mean stress, except along the line. The two cores are chemically unlike, and can carry opposite charges, which shifts each one's electrostatic potential. One dislocation takes the defect.", "method": "Plane-wave PAW DFT in our DFT code, at 0 K, with no vibrations or spin–orbit coupling. Every run has a cutoff of 330 eV (the middle of its fade, and below the program's default for many elements) and Gaussian smearing of 0.01 eV. r²SCAN relaxed the structures, at its own lattice. The values in HSE06 and a dielectric-dependent r²SCAN hybrid (13.6% exact exchange, which is 1/ε∞ in r²SCAN) are single points on those. Each supercell's energy follows our DFT code's search for lower electronic states, magnetic ones included. The reference is a perfect supercell of 576 atoms with the same length along the line. Forces are under 0.02 eV/Å, at the k-point (¼, ¼, ¼). Charged cells have Kumagai and Oba's correction, with r²SCAN's static permittivity (a mean of 9.5), and the two cells are aligned by the potential at the atoms farthest from the cores. A charge counts only where our own test finds its carriers bound to the defect, and not spread through the cell or along a core. A carrier that only a hybrid's own relaxation would trap is missed.", "search": "At the core the learned potential PET-OMat made 62 relaxations, from unlike sites and from random leaps. At each charge of the main search another learned potential relaxed 42 starts. DFT relaxed 24 structures: the lowest of those and some sites picked for their strain or bonding, and at other charges its own lowest, and some for their likeness to the crystal's best. The perfect crystal was searched likewise, with 4 in DFT. At the charge +1 at the core, HSE06 was also run on a structure of higher spin (3 P + 1 Al at 2.18–2.57 Å, 0.5 Å from the core's middle), which in r²SCAN has 2 μB and lies 0.02 eV above the best. Each hybrid that ran at that charge takes the lower of the two, which in HSE06 is that structure.", "known_errors": "This kind of calculation missed its small check against measurements. In Si, r²SCAN binds neutral O 44% and neutral B 90% more strongly than measured, and neutral Au 53% more weakly, though measurements average over sites. A weaker check of sites, mostly against images of nitride alloys, passed with 9 of 10: in eight cases in GaN, AlN and diamond (four from one experiment) r²SCAN puts the solute on the observed side of the core, as its size alone would, and in GaN it picks the dislocation that gathers more Al, but not the one that gathers more Mg. Binding energies in other hosts, and the charge levels, are unchecked. In 15 repeats, a cell with 1.8 times the atoms changed r²SCAN's binding by 0.025 eV (3%) on average, and by up to 0.08 eV (20%) for a charged dopant in GaAs. In 5, a longer line changed it by 0.016 eV (1%) on average. In 29 random cases, two searches from different seeds, one twice as wide and neither with exchanges of atoms, gave main values within 0.05 eV in 25. For a vacancy and an interstitial in SiC they differed by 0.6 and 0.7 eV (19 and 66%). In 6 cases the energy at some charge differed by over 0.1 eV, so the other charges and the levels are less sure. On 67 bindings in 14 semiconductors, r²SCAN in VASP differed by 0.024 eV (2%) on average, and at most by 0.18 eV (43%), for Cu in InP. That leaves out five in which VASP ended in another spin state, and those in which it gave no value. In 58 tests of r²SCAN, PBEsol and RPBE on small cells, these settings gave forces within 0.5% of those at 600 eV with the default cores.", "doubts": ["A charged defect's binding here includes the electrostatic potential of a charged line, which depends on the distance to the other core, and in a real crystal on its screening.", "Some of these results are doubtful; see the notes after them."], "charge": {"at_the_core": 2, "in_the_perfect_crystal": -1}, "binding_energy_eV": {"r²SCAN": 1.32, "HSE06": 1.34, "dielectric-dependent r²SCAN hybrid": 1.18}, "agreement": "All find attraction. They span 0.16 eV, or 13% of their mean size.", "by_charge": {"+3": {"r²SCAN at the core": "3 P at 2.22–2.23 Å, 2.0 μB, but not stable while the clean core is neutral, so the core itself may hold these carriers", "r²SCAN in the perfect crystal": "not calculated"}, "+2": {"r²SCAN at the core": "3 P + 1 Al at 2.19–2.60 Å, 1.0 μB", "r²SCAN in the perfect crystal": "not calculated"}, "+1": {"r²SCAN at the core": "3 P + 1 Al at 2.19–2.47 Å, 0.0 μB", "r²SCAN in the perfect crystal": "4 P at 2.27–2.28 Å, 2.0 μB", "binding_eV": {"r²SCAN": 2.7, "HSE06": 3.13}}, "0": {"r²SCAN at the core": "3 P + 1 Al at 2.18–2.57 Å, 1.0 μB", "r²SCAN in the perfect crystal": "4 P at 2.28 Å, 3.0 μB", "binding_eV": {"r²SCAN": 1.62, "HSE06": 1.83}}, "−1": {"r²SCAN at the core": "3 P + 1 Al at 2.15–2.40 Å, 0.0 μB", "r²SCAN in the perfect crystal": "4 P at 2.30–2.31 Å, 2.0 μB", "binding_eV": {"r²SCAN": 0.79, "HSE06": 0.36}}, "−2": {"r²SCAN at the core": "changes the other dislocation's bonds, probably by passing carriers to it", "r²SCAN in the perfect crystal": "4 P at 2.27–2.29 Å, 1.0 μB"}}, "charge_levels": {"about": "Transitions between the charges that count, in eV above the perfect crystal's valence edge, so with no shallow, hydrogen-like ones. HSE06 has only the charges that r²SCAN makes stable, or nearly so, in or near its gap, at the core or in the crystal. The core's are given only within the window in which the clean core stays neutral, as judged by the clean array's bands and by opening a bond to trap two carriers. Here it's narrowed by a deeper trap, which separate runs found by relaxing a guest's charged form without the guest.", "r²SCAN": {"crystal's_gap": 1.92, "in_the_perfect_crystal": {"0/−1": 0.86}, "window": [1.04, 1.85], "at_the_core": {"0/−1": 1.69}, "binding_eV_with_the_Fermi_level_at_the_window's_ends": [1.48, 0.79]}, "HSE06": {"crystal's_gap": 2.28, "in_the_perfect_crystal": {"0/−1": 0.77, "−1/−2": 2.27}, "window": [1.26, 2.28], "at_the_core": {"0/−1": 2.24}, "binding_eV_with_the_Fermi_level_at_the_window's_ends": [1.33, 0.34]}}, "by_place": {"about": "r²SCAN's binding at each unlike place that it relaxed, with the charge 0 there and in the perfect crystal. It leaves out 2 where the defect didn't hold that charge or the other dislocation changed, which may be lower.", "columns": ["x from the core's middle (Å)", "y", "the clean site's volume (% over the crystal's)", "nearest atoms", "binding (eV)"], "rows": [[0.2, 0.5, 4.0, "3 P + 1 Al at 2.18–2.57 Å, with 1 μB, for 3 in the crystal", 1.62], [0.1, 0.5, 3.0, "3 P + 1 Al at 2.18–2.57 Å, with 1 μB, for 3 in the crystal", 1.61], [-0.8, 3.4, -4.9, "4 P at 2.24–2.34 Å, with 1 μB, for 3 in the crystal", 0.59], [1.8, -2.8, 4.5, "4 P at 2.30–2.35 Å, with 1 μB, for 3 in the crystal", 0.58]]}, "structures_in_r²SCAN": {"about": "Of the main states. Atoms are given in Å from the guest, with z along the line, and at the core y normal to {111}. The crystal's nearest neighbours are 2.37 Å apart. A Löwdin charge depends on its basis, and suits only a comparison of the two places.", "clean_core": {"period_ang": 7.75, "in_7.75_ang_of_line": {"rings_of_3_4_5_or_7_atoms": {"5": 3}, "atoms_without_their_four_usual_neighbours": {"Al bonded to 1 Al and 3 P": 2}}, "shortest_and_longest_bonds_ang": {"Al–P": [2.32, 2.46], "Al–Al": [2.59, 2.59]}, "least_and_greatest_bond_angle_deg": [87, 127]}, "at_the_core": {"ang_from_the_core's_middle": 0.6, "side": "the extra half-plane's (compressed)", "clean_site's_Voronoi_volume_percent_over_the_crystal's": 4.0, "clean_site's_neighbours": {"Al": 1, "P": 3}, "electron's_potential_energy_at_the_clean_site_over_the_far_atoms'_eV": 0.92, "nearest_atoms": "3 P + 1 Al at 2.19–2.60 Å", "ang_off_its_site": 0.2, "host_atoms_that_moved_over_0.3_bonds": 1, "Lowdin_charge_e": 0.64, "moment_added_to_the_cell_muB": 1.0, "guest's_Hirshfeld_moment_muB": 0.69, "charge_correction_eV": 0.32, "atoms": ["Ni 0.00 0.00 0.00", "P -2.00 -0.88 0.17", "P -0.08 2.22 -0.36", "P 1.56 -0.84 -1.38", "Al -0.28 0.08 2.59", "Al 2.86 -0.08 0.76", "P 1.82 -0.95 2.72", "Al -3.15 -0.13 -1.86", "Al -1.22 3.12 1.49", "Al 0.14 -0.04 -3.69", "Al 2.09 3.06 -0.68", "Al -1.85 -3.27 0.27", "Al -3.35 -0.17 1.95", "Al 1.56 -3.27 -1.41", "Al -1.17 3.05 -2.26", "P 3.19 2.23 1.20", "P -0.11 2.29 3.38"]}, "in_the_perfect_crystal": {"nearest_atoms": "4 P at 2.30–2.31 Å", "ang_off_its_site": 0.11, "host_atoms_that_moved_over_0.3_bonds": 0, "Lowdin_charge_e": 0.87, "moment_added_to_the_cell_muB": 2.0, "guest's_Hirshfeld_moment_muB": 1.31, "charge_correction_eV": 0.08, "atoms": ["Ni 0.00 0.00 0.00", "P 1.09 -0.78 1.86", "P -0.07 2.30 -0.14", "P -2.19 -0.71 -0.13", "P 1.00 -0.71 -1.95", "Al -0.01 0.00 3.77", "Al 3.29 0.00 1.86", "Al -1.14 3.15 1.79", "Al 1.09 -3.12 1.87", "Al -3.35 0.01 1.79", "Al 2.14 3.14 -0.10", "Al -2.26 -3.07 -0.10", "Al 3.25 0.01 -2.01", "Al 1.07 -3.07 -2.01", "Al -0.04 0.02 -3.93", "Al -1.15 3.17 -2.02", "Al -3.38 0.02 -2.01"]}}, "notes_on_the_results": {"doubts": ["Atoms over two bonds from the defect moved by up to 0.6 Å, so the core has shifted or been rebuilt, and the value holds for one defect in each 15 Å of line.", "In HSE06 the clean cell would itself take up charge at that Fermi level, so the neutral line isn't the true reference there."]}, "run_times": ["r²SCAN relaxation of the host alone in the dipole's cell, with a search for lower electronic states, in our DFT code (576 atoms): 26 s on one H100.", "a search of a defect's sites and shapes, with the learned potential PET-OMat, 2 runs (576 atoms): 151 to 323 s each on 16 vCPUs (AMD EPYC 9755).", "r²SCAN relaxation of the defect in the dipole's cell, with a search for lower electronic states, in our DFT code, 24 runs (576 atoms): 52 to 93 s each on one H100.", "relaxations with a learned potential, and not DFT, 10 runs (576 atoms): 5 to 10 s each on one shared H100.", "r²SCAN relaxation of the host after the guest has left, in the dipole's cell, with a search for lower electronic states, in our DFT code, 5 runs (576 atoms): 27 to 39 s each on one H100.", "HSE06 single point of the defect in the dipole's cell, with a search for lower electronic states, in our DFT code, 7 runs (576 atoms): 94 to 163 s each on one H100.", "HSE06 single point of the host alone in the dipole's cell, with a search for lower electronic states, in our DFT code (576 atoms): 45 s on one H100.", "r²SCAN relaxation of carriers that the clean core traps, in the dipole's cell, with a search for lower electronic states, in our DFT code, 2 runs (576 atoms): 24 to 43 s each on one H100.", "HSE06 single point of carriers that the clean core traps, in the dipole's cell, with a search for lower electronic states, in our DFT code (576 atoms): 45 s on one H100.", "dielectric-dependent r²SCAN hybrid single point of the defect in the dipole's cell, with a search for lower electronic states, in our DFT code (576 atoms): 131 s on one H100.", "dielectric-dependent r²SCAN hybrid single point of the host alone in the dipole's cell, with a search for lower electronic states, in our DFT code (576 atoms): 65 s on one H100.", "r²SCAN relaxation of the host alone in the perfect supercell, with a search for lower electronic states, in our DFT code (576 atoms): 24 s on one H100.", "r²SCAN relaxation of the defect in the perfect supercell, with a search for lower electronic states, in our DFT code, 4 runs (576 atoms): 45 to 74 s each on one H100.", "HSE06 single point of the defect in the perfect supercell, with a search for lower electronic states, in our DFT code, 4 runs (576 atoms): 77 to 241 s each on one H100.", "HSE06 single point of the host alone in the perfect supercell, with a search for lower electronic states, in our DFT code (576 atoms): 44 s on one H100.", "dielectric-dependent r²SCAN hybrid single point of the defect in the perfect supercell, with a search for lower electronic states, in our DFT code (576 atoms): 228 s on one H100.", "dielectric-dependent r²SCAN hybrid single point of the host alone in the perfect supercell, with a search for lower electronic states, in our DFT code (576 atoms): 68 s on one H100."]}